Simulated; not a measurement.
{"formula": "CaZnOSe", "space_group": "P6_3mc", "property": "elastic stiffness", "method": {"name": "r²SCAN, from the stresses under strains of about 1% with the atoms relaxed, at 0 K", "program": "dft", "known_error": "In our tests of r²SCAN on semiconductors and insulators without moments, the bulk modulus was typically 6% from the measured one (167 crystals), and the shear modulus 4%, mostly too high (57)."}, "notes": ["The constants are the independent ones, in Voigt's notation, with x along a and y in the plane of a and b.", "The first three moduli are a polycrystal's, as Hill's means of Reuss's and Voigt's bounds, and they give the sound speeds and the Debye temperature. The hydrostatic bulk modulus is a single crystal's, in the limit of zero pressure. The minimum conductivity is Cahill's estimate of what vibrations alone would carry in the same solid fully disordered, at high temperature, and isn't the crystal's.", "An elastically stable crystal can still have unstable vibrations.", "The remaining notes are on the crystal's structure and ground state.", "The gap in r²SCAN is typically 20 to 30% too narrow, by our tests."], "values": {"bulk_modulus_GPa": 68.8, "shear_modulus_GPa": 33.4, "young_modulus_GPa": 86.4, "poisson_ratio": 0.29, "elastically_stable": true, "elastic_constants_GPa": {"C11": 126, "C12": 53.3, "C13": 42.7, "C33": 97.3, "C44": 30.8}, "density_g_per_cm3": 4.45, "hydrostatic_bulk_modulus_GPa": 68.0, "bulk_modulus_bounds_GPa": [68.0, 69.6], "shear_modulus_bounds_GPa": [33.3, 33.6], "universal_anisotropy_index": 0.07, "bulk_over_shear_modulus": 2.06, "young_moduli_along_x_y_z_GPa": [96.0, 96.0, 77.0], "linear_compressibilities_along_x_y_z_per_TPa": [3.96, 3.96, 6.8], "longitudinal_sound_speed_km_per_s": 5.05, "transverse_sound_speed_km_per_s": 2.74, "mean_sound_speed_km_per_s": 3.06, "debye_temperature_K": 343, "minimum_lattice_thermal_conductivity_W_per_m_K": 0.83}, "structure": {"cell": {"a": 3.862, "c": 11.58}, "sites": [["Ca", "2b", "1/3", "2/3", 0], ["Zn", "2a", 0, 0, 0.2161], ["O", "2a", 0, 0, 0.0522], ["Se", "2b", "1/3", "2/3", 0.3035]], "relaxed_in": "r²SCAN", "starting_structure": "a calculated one, made by putting other elements into a structure from the Materials Project or the Crystallography Open Database and relaxing it with the learned potential PET-OMat"}, "ground_state": {"method": "r²SCAN", "program": "dft", "energy_above_hull_meV_per_atom": 24, "magnetic_order": "none"}, "run_times": {"this_property": ["r²SCAN relaxation in a fixed cell for the elastic constants, 3 runs (8 atoms, 192 k-points): from 12 s (2 steps) to 21 s (4 steps) on 4 vCPUs (Intel Xeon), summing to 48 s.", "r²SCAN relaxation in a fixed cell for the elastic constants, 2 runs (8 atoms, 192 k-points): 10 s (5 steps) and 23 s (6 steps) on 16 vCPUs.", "Together these used 12 vCPU-minutes."]}}